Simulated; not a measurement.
{"series": "A molecule breaks one of a surface atom's bonds (the proton's relay: none; the surface: Ge(100)-(2×1), with one H on each dimer atom; the site: 1; the bond: to *GeH (a dimer bond); the atom's end groups: Br; the atom's bonds to the solid: 3)", "what_changes": "the etchant", "about": "These values are gathered from the members' own records, and the series may have further members that aren't given here. A pair of members is compared in the methods that have both. The methods disagree on it if two put it in opposite orders, each by more than any stated margin, and it's otherwise too close to tell if one is within that margin. Signs are counted likewise. A percentage is null where the mean size is within the margin. Agreement between methods doesn't show that they're right.", "quantities": [{"quantity": "the barrier from the lowest earlier minimum on the surface to the saddle, in eV", "methods_and_checks": [{"for": ["Br₂"], "about": "Plane-wave PAW DFT on slabs in VASP 6.6.1, with no zero-point terms. A learned potential proposed the structures, r²SCAN+rVV10 converged them, and any other method is a single point on those. Where 17 saddles from the same search were set against experiments, mostly for small molecules on silicon and metals, r²SCAN+rVV10's energy from the gas was off by 0.38 eV on average (70% of their mean size), and too low in 16. Against seven measured activation energies of eliminations from silanes, halodisilanes and germanes in the gas, r²SCAN+rVV10 with zero-point terms was off by 0.18 eV on average (8%), and missed our mark on the changes between like reactions (0.28 eV off, or about 100% of their mean size). On those molecules ωB97M-V (7%) and CCSD(T) (5%) met our marks. The highest step of one atom's removal didn't predict the measured activation energies of eight whole etches of Si and SiO₂, and missed our mark. Three of those, all by halogens or their atoms, had a stage for which no path to a stable product was found, and the other five were off by 0.8 eV on average (about 80%). These checks, and any counts of repeated searches, are from calculations in our DFT code, another code. The quickest 26 of 28 steps that were searched afresh in both codes had the same sort of outcome, though in one a search found only a part of the path. Their r²SCAN+rVV10 barriers and other energies differed by a mean 0.018 eV (under 2%), and by at most 0.05 eV but for two reaction energies (0.13 and 0.28 eV), whose searches probably found different products. The other 2 weren't compared. RPBE has no dispersion term, so can put a state that dispersion binds, as it does a large adsorbed molecule, far too high. The methods' agreement is therefore also counted without it."}, {"for": ["HBr", "HCl", "HF", "H₂O"], "about": "Plane-wave PAW DFT on slabs in VASP 6.6.1, with no zero-point terms. A learned potential proposed the structures, r²SCAN+rVV10 converged them, and any other method is a single point on those. Where 17 saddles from the same search were set against experiments, mostly for small molecules on silicon and metals, r²SCAN+rVV10's energy from the gas was off by 0.38 eV on average (70% of their mean size), and too low in 16. Against seven measured activation energies of eliminations from silanes, halodisilanes and germanes in the gas, r²SCAN+rVV10 with zero-point terms was off by 0.18 eV on average (8%), and missed our mark on the changes between like reactions (0.28 eV off, or about 100% of their mean size). On those molecules ωB97M-V (7%) and CCSD(T) (5%) met our marks. The highest step of one atom's removal didn't predict the measured activation energies of eight whole etches of Si and SiO₂, and missed our mark. Three of those, all by halogens or their atoms, had a stage for which no path to a stable product was found, and the other five were off by 0.8 eV on average (about 80%). These checks, and any counts of repeated searches, are from calculations in our DFT code, another code. The quickest 26 of 28 steps that were searched afresh in both codes had the same sort of outcome, though in one a search found only a part of the path. Their r²SCAN+rVV10 barriers and other energies differed by a mean 0.018 eV (under 2%), and by at most 0.05 eV but for two reaction energies (0.13 and 0.28 eV), whose searches probably found different products. The other 2 weren't compared. RPBE has no dispersion term, so can put a state that dispersion binds, as it does a large adsorbed molecule, far too high. The methods' agreement is therefore also counted without it. A value “on a cluster” is a hybrid's on the slab, corrected to the named method on a cluster that is cut from it, and so isn't independent of that hybrid's."}], "members": [{"member": "Br₂", "note": "No path was found. A search for the etchant's first reaction there has a record of its own."}, {"member": "HBr", "r²SCAN+rVV10": 1.28, "HSE06-D3(BJ)": 1.38, "rev-vdW-DF2": 1.16, "RPBE": 1.46, "ωB97M-V on a cluster": 1.53}, {"member": "HCl", "note": "Its own record lists a doubt.", "r²SCAN+rVV10": 1.49, "HSE06-D3(BJ)": 1.63, "rev-vdW-DF2": 1.37, "RPBE": 1.69, "ωB97M-V on a cluster": 1.75}, {"member": "HF", "r²SCAN+rVV10": 1.63, "HSE06-D3(BJ)": 1.72, "rev-vdW-DF2": 1.47, "RPBE": 1.66}, {"member": "H₂O", "r²SCAN+rVV10": 1.42, "HSE06-D3(BJ)": 1.46, "rev-vdW-DF2": 1.28, "RPBE": 1.5}], "agreement": {"margin": 0.03, "all methods but RPBE and ωB97M-V on a cluster": {"on_each_member's_sign": {"agree": 4, "disagree": 0}, "on_each_pair's_order": {"agree": 6, "disagree": 0}}, "all methods": {"on_each_member's_sign": {"agree": 4, "disagree": 0}, "on_each_pair's_order": {"agree": 5, "disagree": 0, "too_close_to_tell": 1}}, "HSE06-D3(BJ) against r²SCAN+rVV10": {"on_each_member's_sign": {"agree": 4, "disagree": 0}, "on_each_pair's_order": {"agree": 6, "disagree": 0}, "mean_difference": 0.0925, "mean_absolute_difference_as_percent_of_the_mean_size": 6.4, "mean_absolute_difference_in_changes_between_members_as_percent_of_their_mean_size": 27.7}, "rev-vdW-DF2 against r²SCAN+rVV10": {"on_each_member's_sign": {"agree": 4, "disagree": 0}, "on_each_pair's_order": {"agree": 6, "disagree": 0}, "mean_difference": -0.135, "mean_absolute_difference_as_percent_of_the_mean_size": 9.3, "mean_absolute_difference_in_changes_between_members_as_percent_of_their_mean_size": 12.5}, "RPBE against r²SCAN+rVV10": {"on_each_member's_sign": {"agree": 4, "disagree": 0}, "on_each_pair's_order": {"agree": 5, "disagree": 0, "too_close_to_tell": 1}, "mean_difference": 0.122, "mean_absolute_difference_as_percent_of_the_mean_size": 8.4, "mean_absolute_difference_in_changes_between_members_as_percent_of_their_mean_size": 54.5}, "ωB97M-V on a cluster against r²SCAN+rVV10": {"on_each_member's_sign": {"agree": 2, "disagree": 0}, "on_each_pair's_order": {"agree": 1, "disagree": 0}, "mean_difference": 0.255, "mean_absolute_difference_as_percent_of_the_mean_size": 18.4, "mean_absolute_difference_in_changes_between_members_as_percent_of_their_mean_size": 4.8}}}, {"quantity": "the largest rise on the whole way from the reactants to the products, any desorption included, in eV", "methods_and_checks": [{"for": ["Br₂"], "about": "Plane-wave PAW DFT on slabs in VASP 6.6.1, with no zero-point terms. A learned potential proposed the structures, r²SCAN+rVV10 converged them, and any other method is a single point on those. Where 17 saddles from the same search were set against experiments, mostly for small molecules on silicon and metals, r²SCAN+rVV10's energy from the gas was off by 0.38 eV on average (70% of their mean size), and too low in 16. Against seven measured activation energies of eliminations from silanes, halodisilanes and germanes in the gas, r²SCAN+rVV10 with zero-point terms was off by 0.18 eV on average (8%), and missed our mark on the changes between like reactions (0.28 eV off, or about 100% of their mean size). On those molecules ωB97M-V (7%) and CCSD(T) (5%) met our marks. The highest step of one atom's removal didn't predict the measured activation energies of eight whole etches of Si and SiO₂, and missed our mark. Three of those, all by halogens or their atoms, had a stage for which no path to a stable product was found, and the other five were off by 0.8 eV on average (about 80%). These checks, and any counts of repeated searches, are from calculations in our DFT code, another code. The quickest 26 of 28 steps that were searched afresh in both codes had the same sort of outcome, though in one a search found only a part of the path. Their r²SCAN+rVV10 barriers and other energies differed by a mean 0.018 eV (under 2%), and by at most 0.05 eV but for two reaction energies (0.13 and 0.28 eV), whose searches probably found different products. The other 2 weren't compared. RPBE has no dispersion term, so can put a state that dispersion binds, as it does a large adsorbed molecule, far too high. The methods' agreement is therefore also counted without it."}, {"for": ["HBr", "HCl", "HF", "H₂O"], "about": "Plane-wave PAW DFT on slabs in VASP 6.6.1, with no zero-point terms. A learned potential proposed the structures, r²SCAN+rVV10 converged them, and any other method is a single point on those. Where 17 saddles from the same search were set against experiments, mostly for small molecules on silicon and metals, r²SCAN+rVV10's energy from the gas was off by 0.38 eV on average (70% of their mean size), and too low in 16. Against seven measured activation energies of eliminations from silanes, halodisilanes and germanes in the gas, r²SCAN+rVV10 with zero-point terms was off by 0.18 eV on average (8%), and missed our mark on the changes between like reactions (0.28 eV off, or about 100% of their mean size). On those molecules ωB97M-V (7%) and CCSD(T) (5%) met our marks. The highest step of one atom's removal didn't predict the measured activation energies of eight whole etches of Si and SiO₂, and missed our mark. Three of those, all by halogens or their atoms, had a stage for which no path to a stable product was found, and the other five were off by 0.8 eV on average (about 80%). These checks, and any counts of repeated searches, are from calculations in our DFT code, another code. The quickest 26 of 28 steps that were searched afresh in both codes had the same sort of outcome, though in one a search found only a part of the path. Their r²SCAN+rVV10 barriers and other energies differed by a mean 0.018 eV (under 2%), and by at most 0.05 eV but for two reaction energies (0.13 and 0.28 eV), whose searches probably found different products. The other 2 weren't compared. RPBE has no dispersion term, so can put a state that dispersion binds, as it does a large adsorbed molecule, far too high. The methods' agreement is therefore also counted without it. A value “on a cluster” is a hybrid's on the slab, corrected to the named method on a cluster that is cut from it, and so isn't independent of that hybrid's."}], "members": [{"member": "Br₂", "note": "No path was found. A search for the etchant's first reaction there has a record of its own."}, {"member": "HBr", "r²SCAN+rVV10": 1.28, "HSE06-D3(BJ)": 1.38, "rev-vdW-DF2": 1.16, "RPBE": 1.51, "ωB97M-V on a cluster": 1.53}, {"member": "HCl", "note": "Its own record lists a doubt.", "r²SCAN+rVV10": 1.49, "HSE06-D3(BJ)": 1.63, "rev-vdW-DF2": 1.37, "RPBE": 1.69, "ωB97M-V on a cluster": 1.75}, {"member": "HF", "r²SCAN+rVV10": 1.63, "HSE06-D3(BJ)": 1.72, "rev-vdW-DF2": 1.47, "RPBE": 1.66}, {"member": "H₂O", "r²SCAN+rVV10": 1.42, "HSE06-D3(BJ)": 1.46, "rev-vdW-DF2": 1.28, "RPBE": 1.55}], "agreement": {"margin": 0.03, "all methods but RPBE and ωB97M-V on a cluster": {"on_each_member's_sign": {"agree": 4, "disagree": 0}, "on_each_pair's_order": {"agree": 6, "disagree": 0}}, "all methods": {"on_each_member's_sign": {"agree": 4, "disagree": 0}, "on_each_pair's_order": {"agree": 5, "disagree": 0, "too_close_to_tell": 1}}, "HSE06-D3(BJ) against r²SCAN+rVV10": {"on_each_member's_sign": {"agree": 4, "disagree": 0}, "on_each_pair's_order": {"agree": 6, "disagree": 0}, "mean_difference": 0.0925, "mean_absolute_difference_as_percent_of_the_mean_size": 6.4, "mean_absolute_difference_in_changes_between_members_as_percent_of_their_mean_size": 27.7}, "rev-vdW-DF2 against r²SCAN+rVV10": {"on_each_member's_sign": {"agree": 4, "disagree": 0}, "on_each_pair's_order": {"agree": 6, "disagree": 0}, "mean_difference": -0.135, "mean_absolute_difference_as_percent_of_the_mean_size": 9.3, "mean_absolute_difference_in_changes_between_members_as_percent_of_their_mean_size": 12.5}, "RPBE against r²SCAN+rVV10": {"on_each_member's_sign": {"agree": 4, "disagree": 0}, "on_each_pair's_order": {"agree": 5, "disagree": 0, "too_close_to_tell": 1}, "mean_difference": 0.148, "mean_absolute_difference_as_percent_of_the_mean_size": 10.1, "mean_absolute_difference_in_changes_between_members_as_percent_of_their_mean_size": 59.8}, "ωB97M-V on a cluster against r²SCAN+rVV10": {"on_each_member's_sign": {"agree": 2, "disagree": 0}, "on_each_pair's_order": {"agree": 1, "disagree": 0}, "mean_difference": 0.255, "mean_absolute_difference_as_percent_of_the_mean_size": 18.4, "mean_absolute_difference_in_changes_between_members_as_percent_of_their_mean_size": 4.8}}}, {"quantity": "the saddle's energy from the gas, in eV", "methods_and_checks": [{"for": ["Br₂"], "about": "Plane-wave PAW DFT on slabs in VASP 6.6.1, with no zero-point terms. A learned potential proposed the structures, r²SCAN+rVV10 converged them, and any other method is a single point on those. Where 17 saddles from the same search were set against experiments, mostly for small molecules on silicon and metals, r²SCAN+rVV10's energy from the gas was off by 0.38 eV on average (70% of their mean size), and too low in 16. Against seven measured activation energies of eliminations from silanes, halodisilanes and germanes in the gas, r²SCAN+rVV10 with zero-point terms was off by 0.18 eV on average (8%), and missed our mark on the changes between like reactions (0.28 eV off, or about 100% of their mean size). On those molecules ωB97M-V (7%) and CCSD(T) (5%) met our marks. The highest step of one atom's removal didn't predict the measured activation energies of eight whole etches of Si and SiO₂, and missed our mark. Three of those, all by halogens or their atoms, had a stage for which no path to a stable product was found, and the other five were off by 0.8 eV on average (about 80%). These checks, and any counts of repeated searches, are from calculations in our DFT code, another code. The quickest 26 of 28 steps that were searched afresh in both codes had the same sort of outcome, though in one a search found only a part of the path. Their r²SCAN+rVV10 barriers and other energies differed by a mean 0.018 eV (under 2%), and by at most 0.05 eV but for two reaction energies (0.13 and 0.28 eV), whose searches probably found different products. The other 2 weren't compared. RPBE has no dispersion term, so can put a state that dispersion binds, as it does a large adsorbed molecule, far too high. The methods' agreement is therefore also counted without it."}, {"for": ["HBr", "HCl", "HF", "H₂O"], "about": "Plane-wave PAW DFT on slabs in VASP 6.6.1, with no zero-point terms. A learned potential proposed the structures, r²SCAN+rVV10 converged them, and any other method is a single point on those. Where 17 saddles from the same search were set against experiments, mostly for small molecules on silicon and metals, r²SCAN+rVV10's energy from the gas was off by 0.38 eV on average (70% of their mean size), and too low in 16. Against seven measured activation energies of eliminations from silanes, halodisilanes and germanes in the gas, r²SCAN+rVV10 with zero-point terms was off by 0.18 eV on average (8%), and missed our mark on the changes between like reactions (0.28 eV off, or about 100% of their mean size). On those molecules ωB97M-V (7%) and CCSD(T) (5%) met our marks. The highest step of one atom's removal didn't predict the measured activation energies of eight whole etches of Si and SiO₂, and missed our mark. Three of those, all by halogens or their atoms, had a stage for which no path to a stable product was found, and the other five were off by 0.8 eV on average (about 80%). These checks, and any counts of repeated searches, are from calculations in our DFT code, another code. The quickest 26 of 28 steps that were searched afresh in both codes had the same sort of outcome, though in one a search found only a part of the path. Their r²SCAN+rVV10 barriers and other energies differed by a mean 0.018 eV (under 2%), and by at most 0.05 eV but for two reaction energies (0.13 and 0.28 eV), whose searches probably found different products. The other 2 weren't compared. RPBE has no dispersion term, so can put a state that dispersion binds, as it does a large adsorbed molecule, far too high. The methods' agreement is therefore also counted without it. A value “on a cluster” is a hybrid's on the slab, corrected to the named method on a cluster that is cut from it, and so isn't independent of that hybrid's."}], "members": [{"member": "Br₂", "note": "No path was found. A search for the etchant's first reaction there has a record of its own."}, {"member": "HBr", "r²SCAN+rVV10": 1.03, "HSE06-D3(BJ)": 1.08, "rev-vdW-DF2": 0.89, "RPBE": 1.51, "ωB97M-V on a cluster": 1.3}, {"member": "HCl", "note": "Its own record lists a doubt.", "r²SCAN+rVV10": 1.23, "HSE06-D3(BJ)": 1.34, "rev-vdW-DF2": 1.09, "RPBE": 1.7, "ωB97M-V on a cluster": 1.52}, {"member": "HF", "r²SCAN+rVV10": 1.2, "HSE06-D3(BJ)": 1.35, "rev-vdW-DF2": 1.07, "RPBE": 1.57, "ωB97M-V on a cluster": 1.4}, {"member": "H₂O", "r²SCAN+rVV10": 1.05, "HSE06-D3(BJ)": 1.13, "rev-vdW-DF2": 0.94, "RPBE": 1.55, "ωB97M-V on a cluster": 1.18}], "agreement": {"margin": 0.03, "all methods but RPBE and ωB97M-V on a cluster": {"on_each_member's_sign": {"agree": 4, "disagree": 0}, "on_each_pair's_order": {"agree": 4, "disagree": 0, "too_close_to_tell": 2}}, "all methods": {"on_each_member's_sign": {"agree": 4, "disagree": 0}, "on_each_pair's_order": {"agree": 3, "disagree": 1, "too_close_to_tell": 2}}, "HSE06-D3(BJ) against r²SCAN+rVV10": {"on_each_member's_sign": {"agree": 4, "disagree": 0}, "on_each_pair's_order": {"agree": 4, "disagree": 0, "too_close_to_tell": 2}, "mean_difference": 0.0975, "mean_absolute_difference_as_percent_of_the_mean_size": 8.6, "mean_absolute_difference_in_changes_between_members_as_percent_of_their_mean_size": 44.0}, "rev-vdW-DF2 against r²SCAN+rVV10": {"on_each_member's_sign": {"agree": 4, "disagree": 0}, "on_each_pair's_order": {"agree": 4, "disagree": 0, "too_close_to_tell": 2}, "mean_difference": -0.13, "mean_absolute_difference_as_percent_of_the_mean_size": 11.5, "mean_absolute_difference_in_changes_between_members_as_percent_of_their_mean_size": 13.3}, "RPBE against r²SCAN+rVV10": {"on_each_member's_sign": {"agree": 4, "disagree": 0}, "on_each_pair's_order": {"agree": 3, "disagree": 0, "too_close_to_tell": 3}, "mean_difference": 0.455, "mean_absolute_difference_as_percent_of_the_mean_size": 40.4, "mean_absolute_difference_in_changes_between_members_as_percent_of_their_mean_size": 53.3}, "ωB97M-V on a cluster against r²SCAN+rVV10": {"on_each_member's_sign": {"agree": 4, "disagree": 0}, "on_each_pair's_order": {"agree": 4, "disagree": 0, "too_close_to_tell": 2}, "mean_difference": 0.222, "mean_absolute_difference_as_percent_of_the_mean_size": 19.7, "mean_absolute_difference_in_changes_between_members_as_percent_of_their_mean_size": 73.3}}}, {"quantity": "the adsorption energy, in eV", "methods_and_checks": [{"for": ["Br₂"], "about": "Plane-wave PAW DFT on slabs in VASP 6.6.1, with no zero-point terms. A learned potential proposed the structures, r²SCAN+rVV10 converged them, and any other method is a single point on those. Where 17 saddles from the same search were set against experiments, mostly for small molecules on silicon and metals, r²SCAN+rVV10's energy from the gas was off by 0.38 eV on average (70% of their mean size), and too low in 16. Against seven measured activation energies of eliminations from silanes, halodisilanes and germanes in the gas, r²SCAN+rVV10 with zero-point terms was off by 0.18 eV on average (8%), and missed our mark on the changes between like reactions (0.28 eV off, or about 100% of their mean size). On those molecules ωB97M-V (7%) and CCSD(T) (5%) met our marks. The highest step of one atom's removal didn't predict the measured activation energies of eight whole etches of Si and SiO₂, and missed our mark. Three of those, all by halogens or their atoms, had a stage for which no path to a stable product was found, and the other five were off by 0.8 eV on average (about 80%). These checks, and any counts of repeated searches, are from calculations in our DFT code, another code. The quickest 26 of 28 steps that were searched afresh in both codes had the same sort of outcome, though in one a search found only a part of the path. Their r²SCAN+rVV10 barriers and other energies differed by a mean 0.018 eV (under 2%), and by at most 0.05 eV but for two reaction energies (0.13 and 0.28 eV), whose searches probably found different products. The other 2 weren't compared. RPBE has no dispersion term, so can put a state that dispersion binds, as it does a large adsorbed molecule, far too high. The methods' agreement is therefore also counted without it."}, {"for": ["HBr", "HCl", "HF", "H₂O"], "about": "Plane-wave PAW DFT on slabs in VASP 6.6.1, with no zero-point terms. A learned potential proposed the structures, r²SCAN+rVV10 converged them, and any other method is a single point on those. Where 17 saddles from the same search were set against experiments, mostly for small molecules on silicon and metals, r²SCAN+rVV10's energy from the gas was off by 0.38 eV on average (70% of their mean size), and too low in 16. Against seven measured activation energies of eliminations from silanes, halodisilanes and germanes in the gas, r²SCAN+rVV10 with zero-point terms was off by 0.18 eV on average (8%), and missed our mark on the changes between like reactions (0.28 eV off, or about 100% of their mean size). On those molecules ωB97M-V (7%) and CCSD(T) (5%) met our marks. The highest step of one atom's removal didn't predict the measured activation energies of eight whole etches of Si and SiO₂, and missed our mark. Three of those, all by halogens or their atoms, had a stage for which no path to a stable product was found, and the other five were off by 0.8 eV on average (about 80%). These checks, and any counts of repeated searches, are from calculations in our DFT code, another code. The quickest 26 of 28 steps that were searched afresh in both codes had the same sort of outcome, though in one a search found only a part of the path. Their r²SCAN+rVV10 barriers and other energies differed by a mean 0.018 eV (under 2%), and by at most 0.05 eV but for two reaction energies (0.13 and 0.28 eV), whose searches probably found different products. The other 2 weren't compared. RPBE has no dispersion term, so can put a state that dispersion binds, as it does a large adsorbed molecule, far too high. The methods' agreement is therefore also counted without it. A value “on a cluster” is a hybrid's on the slab, corrected to the named method on a cluster that is cut from it, and so isn't independent of that hybrid's."}], "members": [{"member": "Br₂", "note": "Its own record lists a doubt. A search for the etchant's first reaction there has a record of its own.", "r²SCAN+rVV10": -0.43, "HSE06-D3(BJ)": -0.49, "rev-vdW-DF2": -0.5, "RPBE": 0.03}, {"member": "HBr", "r²SCAN+rVV10": -0.25, "HSE06-D3(BJ)": -0.3, "rev-vdW-DF2": -0.27, "RPBE": 0.05, "ωB97M-V on a cluster": -0.23}, {"member": "HCl", "note": "Its own record lists a doubt.", "r²SCAN+rVV10": -0.26, "HSE06-D3(BJ)": -0.28, "rev-vdW-DF2": -0.27, "RPBE": 0.01, "ωB97M-V on a cluster": -0.23}, {"member": "HF", "r²SCAN+rVV10": -0.43, "HSE06-D3(BJ)": -0.37, "rev-vdW-DF2": -0.39, "RPBE": -0.09}, {"member": "H₂O", "r²SCAN+rVV10": -0.37, "HSE06-D3(BJ)": -0.32, "rev-vdW-DF2": -0.34, "RPBE": 0.05}], "agreement": {"margin": 0.03, "all methods but RPBE and ωB97M-V on a cluster": {"on_each_member's_sign": {"agree": 5, "disagree": 0}, "on_each_pair's_order": {"agree": 7, "disagree": 0, "too_close_to_tell": 3}}, "all methods": {"on_each_member's_sign": {"agree": 1, "disagree": 2, "too_close_to_tell": 2}, "on_each_pair's_order": {"agree": 3, "disagree": 2, "too_close_to_tell": 5}}, "HSE06-D3(BJ) against r²SCAN+rVV10": {"on_each_member's_sign": {"agree": 5, "disagree": 0}, "on_each_pair's_order": {"agree": 7, "disagree": 0, "too_close_to_tell": 3}, "mean_difference": -0.004, "mean_absolute_difference_as_percent_of_the_mean_size": 13.8, "mean_absolute_difference_in_changes_between_members_as_percent_of_their_mean_size": 64.2}, "rev-vdW-DF2 against r²SCAN+rVV10": {"on_each_member's_sign": {"agree": 5, "disagree": 0}, "on_each_pair's_order": {"agree": 8, "disagree": 0, "too_close_to_tell": 2}, "mean_difference": -0.006, "mean_absolute_difference_as_percent_of_the_mean_size": 9.8, "mean_absolute_difference_in_changes_between_members_as_percent_of_their_mean_size": 50.9}, "RPBE against r²SCAN+rVV10": {"on_each_member's_sign": {"agree": 1, "disagree": 2, "too_close_to_tell": 2}, "on_each_pair's_order": {"agree": 3, "disagree": 1, "too_close_to_tell": 6}, "mean_difference": 0.358, "mean_absolute_difference_as_percent_of_the_mean_size": 102.9, "mean_absolute_difference_in_changes_between_members_as_percent_of_their_mean_size": 94.3}, "ωB97M-V on a cluster against r²SCAN+rVV10": {"on_each_member's_sign": {"agree": 2, "disagree": 0}, "on_each_pair's_order": {"agree": 0, "disagree": 0, "too_close_to_tell": 1}, "mean_difference": 0.025, "mean_absolute_difference_as_percent_of_the_mean_size": 9.8, "mean_absolute_difference_in_changes_between_members_as_percent_of_their_mean_size": null}}}, {"quantity": "the reaction energy, in eV"}]}